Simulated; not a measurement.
{"formula": "TiCu5", "space_group": "Cmmm", "property": "relaxed structure and formation energy", "method": {"name": "r²SCAN", "program": "dft", "known_error": "On alloys and other crystals with few anions or none in our tests, it missed measured formation enthalpies by 0.05 eV per atom and volumes by 1.5% on average. Its competing phases and elements may have used any of our builds. Put on one zero, their energies agreed within 0.13 meV per atom in nine of ten, but about one magnetic run in fifty ended in another state."}, "notes": ["A learned potential took the relaxation's first steps, and DFT finished it. No distortion of lower symmetry was looked for, except any that an order of spins or orbitals brings, so the crystal may be unstable against one.", "The hull is built from a list of measured and predicted phases of these elements, in the same method. Most of those were relaxed by a learned potential and then loosely by DFT, which in a few left the potential's cell as it was.", "In our tests the cohesive energies of 22 transition metals missed by 0.4 eV per atom on average, and a compound carries its elements' errors in proportion.", "The states at the Fermi level are averaged over about 0.1 eV.", "A label such as Cu1 counts that element's sites, in the structure's order.", "The formation energy is relative to ω-Ti (lower in r²SCAN than its usual form) and fcc Cu."], "values": {"formation_energy_eV_per_atom": 0.016, "energy_above_hull_meV_per_atom": 92, "cohesive_energy_eV_per_atom": 4.01, "band_gap_eV": 0.0, "states_at_fermi_level_per_eV_per_atom": 0.72, "unenhanced_sommerfeld_coefficient_mJ_per_K2_per_mol_of_atoms": 1.69, "density_g_per_cm3": 8.19, "volume_Å3_per_atom": 12.35, "magnetic_order": "none", "dimensions_of_bonding": 3, "is_polar": false, "nearest_neighbours_Å": {"Cu–Cu": 2.52, "Ti–Cu": 2.59}, "neighbours": {"Ti": "12 Cu (4 at 2.59, 4 at 2.61 and 4 at 2.63 Å) [cuboctahedron]", "Cu1": "8 Cu (4 at 2.57 and 4 at 2.64 Å) and 4 Ti at 2.61 Å [cuboctahedron]", "Cu2": "10 Cu at 2.52 to 2.61 Å and 2 Ti at 2.63 Å [cuboctahedron]", "Cu3": "10 Cu at 2.52 to 2.64 Å and 2 Ti at 2.59 Å [cuboctahedron]"}, "shortest_distances_of_other_pairs_Å": {"Ti–Ti": 3.62}, "lowest_mixture_of_other_formulas": [{"formula": "TiCu4", "space_group": "Pnma", "share_of_atoms": 0.833, "formation_energy_eV_per_atom": -0.091, "structure_is_from": "the Materials Project"}, {"formula": "Cu", "share_of_atoms": 0.167}], "energy_above_that_mixture_meV_per_atom": 92}, "structure": {"cell": {"a": 3.769, "b": 10.865, "c": 3.618}, "sites": [["Ti", "2a", 0, 0, 0], ["Cu", "2c", 0.5, 0, 0.5], ["Cu", "4i", 0, 0.3314, 0], ["Cu", "4j", 0, 0.1703, 0.5]], "relaxed_in": "r²SCAN", "before_relaxation": {"source": "a calculated one from the Alexandria database", "space_group": "Cmmm", "cell": {"a": 3.85, "b": 10.672, "c": 3.734}, "sites": [["Ti", "2a", 0, 0, 0], ["Cu", "2c", 0.5, 0, 0.5], ["Cu", "4i", 0, 0.3315, 0], ["Cu", "4j", 0, 0.1701, 0.5]]}}, "notes_on_the_results": {"notes": ["Another structure of this formula, one built by analogy with a form of ZrCu₅, in space group F-43m, lies 31 meV per atom below the crystal. That structure has a formation energy of −0.015 eV per atom and 12.5 Å³ per atom, and is listed with 6 atoms in its primitive cell. On its own mesh of k-points, that structure's gap is zero in r²SCAN.", "No lower state came from starting with parallel or opposed spins. The first, coarse run had moments, which died in the relaxation."]}, "run_times": {"relaxation_and_ground_state": ["The learned potential PET-MAD, first guess at the structure, which DFT may not use (6 atoms): 11 s on 4 vCPUs (AMD EPYC).", "r²SCAN single point, 11 runs: from 10 s (6 atoms, 540 k-points, light settings) to 76 s (12 atoms, 224 k-points, spin-polarised, light settings) on 4 vCPUs (Intel Xeon), summing to 4.2 min.", "r²SCAN single point, 2 runs (12 atoms, spin-polarised, light settings): 19 s (240 k-points) and 23 s (270 k-points) on 16 vCPUs (Intel Xeon).", "r²SCAN relaxation, 2 runs (6 atoms, 480 k-points, spin-polarised, 5 steps): 17 to 20 s each on 16 vCPUs (Intel Xeon).", "r²SCAN single point with band energies (6 atoms, 576 k-points, bands at 436 k-points): 7 s on 16 vCPUs (Intel Xeon).", "Together these used 41 vCPU-minutes."]}}